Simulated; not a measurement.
{"formula": "Ni3Al", "space_group": "Pmmn", "property": "Bader charges", "method": {"name": "r²SCAN, with Bader's analysis of the density", "program": "our DFT code", "known_error": "In our tests on over 100 crystals, our DFT code's and VASP's mean charges of an element differed by 0.01 e in the median, and by about 0.3 e at most, in perchlorates, where our DFT code's match a calculation with all the electrons."}, "notes": ["Sites are numbered by element in the order of the structure's list, and are given only where an element's atoms differ by 0.05 e or more.", "A Bader charge is not an oxidation state: in a salt it's usually smaller, and in an alloy it also counts how the atoms share the space.", "Our own script averages the atoms' charges, and gives any maximum of the density on a bond between two like atoms of a non-metal or metalloid to those atoms.", "Electrons between the atoms, as in an electride, count as an atom's unless the density has a maximum there."], "caution": "The crystal's structure or ground state is in some doubt; see the notes after the results.", "structure": {"origin_choice": 2, "cell": {"a": 4.049, "b": 5.065, "c": 4.295}, "sites": [["Ni", "2a", 0.25, 0.25, 0.1826], ["Ni", "4e", 0.25, 0.5032, 0.6723], ["Al", "2b", 0.25, 0.75, 0.1725]], "relaxed_in": "r²SCAN", "starting_structure": "a calculated one from the Alexandria database"}, "values": {"mean_charges_e": {"Ni": -0.67, "Al": 2.02}, "charges_of_unlike_sites_e": {"Ni1": -0.57, "Ni2": -0.72}, "mean_basin_volumes_Å3": {"Ni": 13.0, "Al": 5.1}}, "ground_state": {"method": "r²SCAN", "program": "our DFT code", "energy_above_hull_meV_per_atom": 46, "magnetic_order": "antiferromagnetic", "kind_of_order_is_decided_in_this_method": false}, "notes_on_the_results": {"notes": ["The remaining notes are on the crystal's structure and ground state.", "The crystal lies 46 meV per atom above another structure of this formula, one from the Materials Project in space group Pm-3m.", "The magnetic order is undecided, since the lowest states are too close to rank with confidence. DFT often gives a metal weak moments that the real one lacks, so this one's may not be real."]}, "run_times": {"this_property": ["Our DFT code, r²SCAN single point with Bader charges (16 atoms, 504 k-points, spin-polarised): 38 s on 16 vCPUs (AMD EPYC)."]}}